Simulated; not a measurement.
{"formula": "Ti19O30", "space_group": "P1", "property": "band gap", "method": {"name": "HSE06, without phonons or spin–orbit coupling", "program": "dft", "known_error": "In our tests on seven magnetic oxides of Ti or V, HSE06's gap was 0.9 to 2.2 eV wider than the measured one."}, "notes": ["HSE06 can hold up moments and open a false gap in a compound that is really a metal, as many with one d electron or a mixed valence are.", "The remaining notes are on the crystal's structure and ground state.", "r²SCAN+U can choose the wrong magnetic order, or give one to a crystal that really has none.", "A U can give moments to a compound with one d electron that really has none, as it does the metal SrVO₃, and VO₂, whose ions really pair."], "caution": "The crystal's structure or ground state is in some doubt; see the notes after the results.", "values": {"band_gap_eV": 1.38, "gap_type": null, "least_direct_gap_eV": null, "sizes_of_the_largest_moments_within_atomic_spheres_μB": {"Ti": 0.66}}, "structure": {"cell": {"a": 5.141, "b": 5.526, "c": 21.278, "alpha": 94.79, "beta": 90.14, "gamma": 117.64}, "sites": [["Ti", "1a", 0, 0, 0], ["Ti", "1a", 0.0217, 0.0547, 0.8673], ["Ti", "1a", 0.0966, 0.1979, 0.3026], ["Ti", "1a", 0.1179, 0.2367, 0.1593], ["Ti", "1a", 0.2021, 0.4253, 0.6045], ["Ti", "1a", 0.2187, 0.4476, 0.4633], ["Ti", "1a", 0.3217, 0.6347, 0.7732], ["Ti", "1a", 0.4002, 0.8054, 0.2008], ["Ti", "1a", 0.41, 0.8227, 0.0562], ["Ti", "1a", 0.5042, 1.0144, 0.5029], ["Ti", "1a", 0.512, 0.0391, 0.3624], ["Ti", "1a", 0.6092, 0.197, 0.8027], ["Ti", "1a", 0.6229, 0.2565, 0.6643], ["Ti", "1a", 0.7016, 0.3976, 0.1011], ["Ti", "1a", 0.7189, 0.4468, 0.9551], ["Ti", "1a", 0.792, 0.6074, 0.4001], ["Ti", "1a", 0.8069, 0.6331, 0.2604], ["Ti", "1a", 0.9061, 0.82, 0.7059], ["Ti", "1a", 0.9159, 0.8549, 0.5658], ["O", "1a", -0.0234, 0.6485, 0.0394], ["O", "1a", -0.0041, 0.7689, 0.9226], ["O", "1a", 0.0459, 0.3706, 0.8157], ["O", "1a", 0.0716, 0.5394, 0.6884], ["O", "1a", 0.1663, 0.9156, 0.7846], ["O", "1a", 0.1853, 0.6706, 0.5468], ["O", "1a", 0.1983, 0.0929, 0.6464], ["O", "1a", 0.2409, 0.7915, 0.4194], ["O", "1a", 0.2471, 0.182, 0.522], ["O", "1a", 0.2566, 0.9048, 0.2793], ["O", "1a", 0.3479, 0.3205, 0.3809], ["O", "1a", 0.3778, 0.0505, 0.1382], ["O", "1a", 0.3891, 0.4621, 0.2434], ["O", "1a", 0.4266, 0.1796, 0.0182], ["O", "1a", 0.4328, 0.5781, 0.1226], ["O", "1a", 0.4686, 0.2808, 0.8826], ["O", "1a", 0.5651, 0.7021, 0.9895], ["O", "1a", 0.5681, 0.4692, 0.7456], ["O", "1a", 0.6168, 0.8629, 0.836], ["O", "1a", 0.6538, 0.6021, 0.6213], ["O", "1a", 0.6458, 0.9863, 0.7197], ["O", "1a", 0.6591, 0.7317, 0.4827], ["O", "1a", 0.7633, 0.1401, 0.5842], ["O", "1a", 0.776, 0.8564, 0.3438], ["O", "1a", 0.7956, 0.2828, 0.4438], ["O", "1a", 0.848, 0.9959, 0.2191], ["O", "1a", 0.8283, 0.3671, 0.319], ["O", "1a", 0.8693, 0.112, 0.0776], ["O", "1a", 0.9292, 0.2292, 0.9483], ["O", "1a", 0.9446, 0.5194, 0.1788]], "relaxed_in": "r²SCAN+U (U = 1.4 eV on Ti)", "starting_structure": "a calculated one from the Materials Project"}, "ground_state": {"method": "r²SCAN+U", "program": "dft", "energy_above_hull_meV_per_atom": 27, "band_gap_eV": 0.77, "magnetic_order": "antiferromagnetic", "kind_of_order_is_decided_in_this_method": false}, "notes_on_the_results": {"notes": ["Whether the gap is direct is left open, since the calculated cell, of 98 atoms, is nearly 10 copies of a smaller one, whose bands it folds together.", "The remaining notes are on the crystal's structure and ground state.", "The magnetic order is undecided, since the lowest states are too close to rank with confidence.", "Against the structure on which the magnetic orders were first compared, the lowest one's relaxation shifts atoms by up to 0.08 Å."]}, "run_times": {"this_property": ["HSE06 single point with band energies (98 atoms, 6 k-points, bands at 3 k-points, spin-polarised): 5.6 min on 32 vCPUs (AMD EPYC)."]}}